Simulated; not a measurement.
{"formula": "Sr2TiMoO6", "space_group": "Pmmm", "property": "electric field gradients and quadrupole couplings", "method": {"name": "r²SCAN+U (U = 1.4 eV on Ti and 2.7 eV on Mo)", "program": "dft", "known_error": "In our tests on 74 crystals, none a known magnet or with a U, 83 quadrupole couplings lay typically 10% from the measured ones, but small ones can be far off, and in four salts with nearly degenerate d orbitals Fe's Mössbauer splittings were mostly 1.6 to 3 times too large."}, "notes": ["The gradients are for atoms at rest. Vzz is the tensor's principal value of largest size. A coupling is the size of eQVzz/h, for the isotope's tabulated quadrupole moment Q (Stone, IAEA, INDC(NDS)-0833, 2021). A site's number counts its element's sites in the structure's order.", "The gradients are those of the magnetic state, whose order, uneven filling of the orbitals or slight distortion can give a site a gradient or an asymmetry that the structure's symmetry forbids. Where it makes a site's atoms differ, the largest is given. An NQR line leaves out the hyperfine field of that order, which would split it.", "The remaining notes are on the crystal's structure and ground state.", "r²SCAN+U can choose the wrong magnetic order, or give one to a crystal that really has none.", "With a U, an order of the d orbitals can distort a crystal far more than it really does."], "caution": "Some of these results are doubtful; see the notes after them.", "values": {"sites": {"Sr": {"Vzz_1e21_V_per_m2": -1.01, "asymmetry": 0.18, "isotope": "87Sr", "quadrupole_coupling_size_MHz": 7.46, "highest_NQR_line_MHz": 1.24}, "Ti": {"Vzz_1e21_V_per_m2": 2.3, "asymmetry": 0.77, "Vzz_axis": "along b (towards a neighbouring O)", "isotope": "49Ti", "quadrupole_coupling_size_MHz": 13.7, "highest_NQR_line_MHz": 2.75}, "Mo": {"Vzz_1e21_V_per_m2": null}, "O1": {"Vzz_1e21_V_per_m2": 2.5, "asymmetry": 0.42, "isotope": "17O", "quadrupole_coupling_size_MHz": 1.55, "highest_NQR_line_MHz": 0.45}, "O2": {"Vzz_1e21_V_per_m2": 3.66, "asymmetry": 0.57, "isotope": "17O", "quadrupole_coupling_size_MHz": 2.27, "highest_NQR_line_MHz": 0.643}, "O3": {"Vzz_1e21_V_per_m2": 1.61, "asymmetry": 0.62, "isotope": "17O", "quadrupole_coupling_size_MHz": 0.997, "highest_NQR_line_MHz": 0.281}, "O4": {"Vzz_1e21_V_per_m2": null}, "O5": {"Vzz_1e21_V_per_m2": 3.01, "asymmetry": 0.35, "isotope": "17O", "quadrupole_coupling_size_MHz": 1.86, "highest_NQR_line_MHz": 0.547}}}, "structure": {"cell": {"a": 3.909, "b": 3.989, "c": 7.965}, "sites": [["Sr", "2q", 0, 0, 0.2404], ["Ti", "1f", 0.5, 0.5, 0], ["Mo", "1h", 0.5, 0.5, 0.5], ["O", "1b", 0.5, 0, 0], ["O", "1d", 0.5, 0, 0.5], ["O", "1e", 0, 0.5, 0], ["O", "1g", 0, 0.5, 0.5], ["O", "2t", 0.5, 0.5, 0.2428]], "relaxed_in": "r²SCAN+U (U = 1.4 eV on Ti and 2.7 eV on Mo)", "starting_structure": "a guess, made by putting other elements into another crystal's structure, and relaxing or resizing it with learned potentials"}, "ground_state": {"method": "r²SCAN+U", "program": "dft", "energy_above_hull_meV_per_atom": 11, "magnetic_order": "antiferromagnetic", "kind_of_order_is_decided_in_this_method": false}, "notes_on_the_results": {"notes": ["In 10²¹ V/m², Vzz comes out as −5.45 (asymmetry 0.24) at Mo and +0.93 (asymmetry 0.78) at O4. That isn't given as a value, since it changes much with the k-points.", "At Sr, O1, O2, O3 and O5, a coarser mesh of k-points may change the gradient by up to a quarter, or by 0.04 × 10²¹ V/m² where it is small.", "The remaining notes are on the crystal's structure and ground state.", "The crystal's structure is within 0.1 Å of space group P4/mmm.", "The crystal's relaxation began in space group P4/mmm with 10 atoms in the primitive cell, and didn't keep that symmetry.", "The magnetic order is undecided, since the states that were compared may fill their orbitals differently.", "The electrons with a U may settle in several states, and this is the lowest that a search found in this cell.", "The crystal comes out as a metal with its U, which suits insulators: a U favours moments, and an order of charges or orbitals that would open a gap can be missed."]}, "run_times": {"this_property": ["r²SCAN+U single point with electric field gradients, 2 runs (20 atoms, spin-polarised): 19 s (400 k-points) and 70 s (704 k-points) on 16 vCPUs."]}}